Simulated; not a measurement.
{"formula": "Ti2RhPt", "space_group": "P4/mmm", "property": "Bader charges", "method": {"name": "r²SCAN, with Bader's analysis of the density", "program": "our DFT code", "known_error": "In our tests on over 100 crystals, our DFT code's and VASP's mean charges of an element differed by 0.01 e in the median, and by about 0.3 e at most, in perchlorates, where our DFT code's match a calculation with all the electrons."}, "notes": ["A Bader charge is not an oxidation state: in a salt it's usually smaller, and in an alloy it also counts how the atoms share the space.", "Our own script averages the atoms' charges, and gives any maximum of the density on a bond between two like atoms of a non-metal or metalloid to those atoms.", "Electrons between the atoms, as in an electride, count as an atom's unless the density has a maximum there.", "The values leave out spin–orbit coupling.", "The remaining notes are on the crystal's structure and ground state.", "r²SCAN can give a metal moments that are too large, or that the real one lacks, and can choose the wrong order."], "structure": {"cell": {"a": 4.047, "c": 3.677}, "sites": [["Ti", "2e", 0, 0.5, 0.5], ["Rh", "1a", 0, 0, 0], ["Pt", "1c", 0.5, 0.5, 0]], "relaxed_in": "r²SCAN", "starting_structure": "a calculated one from the Alexandria database"}, "values": {"mean_charges_e": {"Ti": 1.41, "Rh": -1.13, "Pt": -1.69}, "mean_basin_volumes_Å3": {"Ti": 9.7, "Rh": 19.0, "Pt": 21.8}}, "ground_state": {"method": "r²SCAN", "program": "our DFT code", "energy_above_hull_meV_per_atom": 19, "magnetic_order": "antiferromagnetic"}, "run_times": {"this_property": ["Our DFT code, r²SCAN single point with Bader charges (8 atoms, 1,728 k-points, spin-polarised): 26 s on 16 vCPUs (AMD EPYC)."]}}